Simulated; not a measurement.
{"series": "Re on Pb's site in different crystals", "what_changes": "the host, in order of its band gap", "about": "These values are gathered from the members' own records, and the series may have further members that aren't given here. A pair of members is compared in the methods that have both. The methods disagree on it if two put it in opposite orders, each by more than any stated margin, and it's otherwise too close to tell if one is within that margin. Signs are counted likewise. A percentage is null where the mean size is within the margin. Agreement between methods doesn't show that they're right.", "quantities": [{"quantity": "the donor level, at which it stops being positive, in eV below the conduction-band bottom", "methods_and_checks": ["Each member is one guest atom in a supercell at one k-point, corrected for the cell's size, and usually by a larger cell in r²SCAN, which in narrow gaps has four. With VASP its structures were searched for in PBEsol and relaxed in r²SCAN, with rVV10 where that is named. The hybrids HSE06 and DD-RSH-CAM, in our DFT code, start mainly from those and from each other's, and r²SCAN's levels are set against HSE06's band edges, so the three aren't independent. Spin–orbit coupling is left out. Where an element has several sites, members may be on different ones. A value that isn't settled is left out, and the members' own records have further doubts. On 104 measured levels r²SCAN was 14% of the gap off on average, which passed our mark. It missed on 3d metals on a site and in Ge. On 105 measured levels HSE06 was 13% of the gap off on average, which passed our mark. It missed on 3d metals on a site, on interstitials and in Ge. On 98 measured levels DD-RSH-CAM was 16% of the gap off on average, which passed our mark. It missed on 3d metals on a site, on interstitials, in Ge, on single acceptors, on interstitial hydrogen and on 3d metals. The tests of the method as it's run here weren't blind: the calculation, and our rules for which values count, were refined after results on those cases had been seen, though nothing was fitted to them. In earlier blind tests against measurement, all three passed our mark on hydrogen and missed it on single donors, and r²SCAN passed it on 3d metals and missed it on single acceptors. A level in the gap is never negative, so the tally of signs says nothing here."], "members": [{"member": "PbS (Fm-3m)", "note": "None is counted, though there may be one, in r²SCAN+rVV10. It isn't settled in HSE06 and DD-RSH-CAM."}, {"member": "PbTiO3 (P4mm)", "note": "It is (+1/−1) in r²SCAN and HSE06. It is (+1/−2) in DD-RSH-CAM.", "r²SCAN": 1.07, "HSE06": 0.83, "DD-RSH-CAM": 1.14}, {"member": "PbZrO3 (Pbam)", "note": "It is (+2/0) in r²SCAN and HSE06. It isn't settled in DD-RSH-CAM. The host is probably unstable at 0 K.", "r²SCAN": 1.38, "HSE06": 1.51}], "agreement": {"margin": 0.05, "all methods": {"on_each_member's_sign": {"agree": 2, "disagree": 0}, "on_each_pair's_order": {"agree": 1, "disagree": 0}}, "HSE06 against r²SCAN": {"on_each_member's_sign": {"agree": 2, "disagree": 0}, "on_each_pair's_order": {"agree": 1, "disagree": 0}, "mean_difference": -0.055, "mean_absolute_difference_as_percent_of_the_mean_size": 15.1, "mean_absolute_difference_in_changes_between_members_as_percent_of_their_mean_size": 119.4}}}, {"quantity": "the acceptor level, at which it turns negative, in eV above the valence-band top", "methods_and_checks": ["Each member is one guest atom in a supercell at one k-point, corrected for the cell's size, and usually by a larger cell in r²SCAN, which in narrow gaps has four. With VASP its structures were searched for in PBEsol and relaxed in r²SCAN, with rVV10 where that is named. The hybrids HSE06 and DD-RSH-CAM, in our DFT code, start mainly from those and from each other's, and r²SCAN's levels are set against HSE06's band edges, so the three aren't independent. Spin–orbit coupling is left out. Where an element has several sites, members may be on different ones. A value that isn't settled is left out, and the members' own records have further doubts. On 104 measured levels r²SCAN was 14% of the gap off on average, which passed our mark. It missed on 3d metals on a site and in Ge. On 105 measured levels HSE06 was 13% of the gap off on average, which passed our mark. It missed on 3d metals on a site, on interstitials and in Ge. On 98 measured levels DD-RSH-CAM was 16% of the gap off on average, which passed our mark. It missed on 3d metals on a site, on interstitials, in Ge, on single acceptors, on interstitial hydrogen and on 3d metals. The tests of the method as it's run here weren't blind: the calculation, and our rules for which values count, were refined after results on those cases had been seen, though nothing was fitted to them. In earlier blind tests against measurement, all three passed our mark on hydrogen and missed it on single donors, and r²SCAN passed it on 3d metals and missed it on single acceptors. A level in the gap is never negative, so the tally of signs says nothing here."], "members": [{"member": "PbS (Fm-3m)", "note": "None is counted, though there may be one, in r²SCAN+rVV10. It isn't settled in HSE06 and DD-RSH-CAM."}, {"member": "PbTiO3 (P4mm)", "note": "It is (+1/−1) in r²SCAN and HSE06. It is (+1/−2) in DD-RSH-CAM.", "r²SCAN": 1.98, "HSE06": 2.28, "DD-RSH-CAM": 2.72}, {"member": "PbZrO3 (Pbam)", "note": "It is (0/−2) in HSE06. It isn't settled in DD-RSH-CAM. The host is probably unstable at 0 K.", "r²SCAN": 2.97, "HSE06": 3.07}], "agreement": {"margin": 0.05, "all methods": {"on_each_member's_sign": {"agree": 2, "disagree": 0}, "on_each_pair's_order": {"agree": 1, "disagree": 0}}, "HSE06 against r²SCAN": {"on_each_member's_sign": {"agree": 2, "disagree": 0}, "on_each_pair's_order": {"agree": 1, "disagree": 0}, "mean_difference": 0.2, "mean_absolute_difference_as_percent_of_the_mean_size": 8.1, "mean_absolute_difference_in_changes_between_members_as_percent_of_their_mean_size": 20.2}}}, {"quantity": "formation energy from the elements at 0 K, with the Fermi level in mid-gap, in eV", "methods_and_checks": ["The guest comes from its element at 0 K, and any atom that it replaces returns to its own, so no compound limits their chemical potentials. The Fermi level is in the middle of HSE06's gap, and each method has its own lowest charge there. The elements have r²SCAN's structures and magnetic orders in each method, but for weak moments and moves worth under 0.05 eV, and any change that r²SCAN found in a larger supercell is added in each. Unless it's noted otherwise, the r²SCAN and rev-vdW-DF2 values are VASP's, shifted by our DFT code's difference from it on single points in r²SCAN. The HSE06 value comes from the same code and supercells as its levels, with no dispersion forces. The rev-vdW-DF2 value comes from single points in VASP on r²SCAN's structures and spins, at each charge within 0.5 eV of the lowest in r²SCAN. HSE06's and rev-vdW-DF2's formation energies haven't been checked against measurements."], "members": [{"member": "PbS (Fm-3m)", "r²SCAN+rVV10": 2.4, "rev-vdW-DF2": 2.62}, {"member": "PbTiO3 (P4mm)", "note": "The charge in mid-gap is +3 in r²SCAN, +4 in HSE06, +3 in rev-vdW-DF2. HSE06's value rests on elemental Re, and a hybrid is poorly suited to a metal with partly filled d bands. The shift of VASP's values is 0.37 eV downwards.", "r²SCAN": 2.87, "HSE06": 2.3, "rev-vdW-DF2": 3.21}, {"member": "PbZrO3 (Pbam)", "note": "HSE06's value rests on elemental Re, and a hybrid is poorly suited to a metal with partly filled d bands. The shift of VASP's values is 0.36 eV downwards. The host is probably unstable at 0 K.", "r²SCAN": 2.29, "HSE06": 2.09, "rev-vdW-DF2": 2.7}], "agreement": {"margin": 0.1, "all methods": {"on_each_member's_sign": {"agree": 3, "disagree": 0}, "on_each_pair's_order": {"agree": 1, "disagree": 0}}, "r²SCAN against rev-vdW-DF2": {"on_each_member's_sign": {"agree": 2, "disagree": 0}, "on_each_pair's_order": {"agree": 1, "disagree": 0}, "mean_difference": -0.375, "mean_absolute_difference_as_percent_of_the_mean_size": 12.7, "mean_absolute_difference_in_changes_between_members_as_percent_of_their_mean_size": 13.7}, "HSE06 against rev-vdW-DF2": {"on_each_member's_sign": {"agree": 2, "disagree": 0}, "on_each_pair's_order": {"agree": 1, "disagree": 0}, "mean_difference": -0.76, "mean_absolute_difference_as_percent_of_the_mean_size": 25.7, "mean_absolute_difference_in_changes_between_members_as_percent_of_their_mean_size": 58.8}}}]}